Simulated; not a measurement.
{"formula": "Sn2NbCl8", "space_group": "C2/m", "property": "electric field gradients and quadrupole couplings", "method": {"name": "r²SCAN+rVV10", "program": "dft", "known_error": "In our tests on 74 crystals, none a known magnet or with a U, 83 quadrupole couplings lay typically 10% from the measured ones, but small ones can be far off, and in four salts with nearly degenerate d orbitals Fe's Mössbauer splittings were mostly 1.6 to 3 times too large."}, "notes": ["The gradients are for atoms at rest. Vzz is the tensor's principal value of largest size. A coupling is the size of eQVzz/h, for the isotope's tabulated quadrupole moment Q (Stone, IAEA, INDC(NDS)-0833, 2021). A site's number counts its element's sites in the structure's order.", "Spin–orbit coupling is left out, which can move the gradients at and beside Sn. In our tests it moved some heavy elements' by next to nothing, and Bi's in Bi₂Se₃ by over half.", "The gradients are those of the magnetic state, whose order, uneven filling of the orbitals or slight distortion can give a site a gradient or an asymmetry that the structure's symmetry forbids. Where it makes a site's atoms differ, the largest is given. An NQR line leaves out the hyperfine field of that order, which would split it.", "The remaining notes are on the crystal's structure and ground state.", "Without a U, the gap in r²SCAN+rVV10 of a compound with moments on an open d shell can be several times too narrow.", "r²SCAN+rVV10 can choose the wrong magnetic order, or give one to a crystal that really has none."], "structure": {"cell": {"a": 12.043, "b": 8.914, "c": 6.07, "beta": 109.89}, "sites": [["Sn", "4i", 0.3578, 0, 0.7126], ["Nb", "2a", 0, 0, 0], ["Cl", "4i", 0.1141, 0, 0.7541], ["Cl", "4i", 0.4083, 0, 0.1707], ["Cl", "8j", 0.134, 0.1869, 0.2505]], "relaxed_in": "r²SCAN+rVV10", "starting_structure": "a calculated one from the Alexandria database"}, "values": {"sites": {"Sn": {"Vzz_1e21_V_per_m2": -8.24, "asymmetry": 0.32}, "Nb": {"Vzz_1e21_V_per_m2": 6.27, "asymmetry": 0.34, "isotope": "93Nb", "quadrupole_coupling_size_MHz": 48.5, "highest_NQR_line_MHz": 8.01}, "Cl1": {"Vzz_1e21_V_per_m2": 7.85, "asymmetry": 0.03, "Vzz_axis": "at 13° to its shortest bond (to Nb)", "isotope": "35Cl", "quadrupole_coupling_size_MHz": 15.5, "highest_NQR_line_MHz": 7.76}, "Cl2": {"Vzz_1e21_V_per_m2": -10.9, "asymmetry": 0.43, "Vzz_axis": "along b", "isotope": "35Cl", "quadrupole_coupling_size_MHz": 21.6, "highest_NQR_line_MHz": 11.1}, "Cl3": {"Vzz_1e21_V_per_m2": 10.6, "asymmetry": 0.3, "Vzz_axis": "at 15° to its shortest bond (to Nb)", "isotope": "35Cl", "quadrupole_coupling_size_MHz": 21.0, "highest_NQR_line_MHz": 10.6}}}, "ground_state": {"method": "r²SCAN+rVV10", "program": "dft", "energy_above_hull_meV_per_atom": 44, "magnetic_order": "antiferromagnetic"}, "notes_on_the_results": {"notes": ["By Löwdin's projections, Cl1's p orbital along the axis of Vzz holds 1.69 electrons, and the two across it 1.83 each on average; Cl2's p orbital along the axis of Vzz holds 1.94 electrons, and the two across it 1.73 each on average; Cl3's p orbital along the axis of Vzz holds 1.67 electrons, and the two across it 1.87 each on average. These counts move charge from anions to cations, so they compare only between sites with like neighbours, and to about 0.03 electron. In our tests such counts followed large changes of a gradient, but not always those of about 10%."]}, "run_times": {"this_property": ["r²SCAN+rVV10 single point with electric field gradients (22 atoms, 96 k-points, spin-polarised): 2.0 min on 16 vCPUs (Intel Xeon).", "r²SCAN+rVV10 single point (22 atoms, 96 k-points, spin-polarised): 2.1 min on 16 vCPUs (Intel Xeon).", "Together these used 65 vCPU-minutes."]}}